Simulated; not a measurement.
{"formula": "TiO2", "space_group": "I4_1/amd", "property": "the optical frequencies, with the atoms that move in each", "method": {"name": "lattice dynamics at Γ, starting from the crystal as relaxed in r²SCAN+rVV10", "program": "our DFT code", "run_in": "r²SCAN+rVV10", "as_run": ["Our DFT code calculated the vibrations at Γ from displacements in r²SCAN+rVV10, for the relaxed crystal."], "in_general": "The harmonic frequencies at the zone centre of the primitive cell are calculated in the ground state's own method and magnetic order, for a metal or an insulator. They leave out the longitudinal shift, anharmonicity and the rest of the zone, so they can't show that a crystal is stable. Against 15 or more crystals' measurements, r²SCAN's and HSE06's highest frequency was typically 2 or 3% off, more if soft. Our DFT code gives the force constants, or VASP the forces on displaced atoms, from which our own scripts take them. The scripts impose the crystal's symmetry and the acoustic sum rule, and find the modes."}, "notes": ["Our DFT code calculated the vibrations at Γ from displacements in r²SCAN+rVV10, for the relaxed crystal."], "structure": {"origin_choice": 2, "cell": {"a": 3.776, "c": 9.529}, "sites": [["Ti", "4a", 0, 0.75, 0.125], ["O", "8e", 0, 0.25, 0.0831]], "relaxed_in": "r²SCAN+rVV10", "starting_structure": "a measured one from the Crystallography Open Database"}, "values": {"lowest_optical_vibration_at_Γ_in_cm⁻¹": 143, "highest_vibration_at_Γ_without_the_longitudinal_shift_in_cm⁻¹": 636}, "notes_on_the_results": {"notes": ["Optical vibrations at Γ in cm⁻¹, each with the element that has the largest share of its kinetic energy: 143 (×2, 99% Ti), 182 (×2, 99% O), 241 (×2, 62% O), 342 (60% O), 388 (99% Ti), 435 (×2, 98% O), 508 (99% O), 525 (100% O), 550 (100% O), 636 (×2, 100% O). In a polar crystal these are the transverse frequencies.", "Each element's frequency in cm⁻¹, if one of its atoms moved in every primitive cell, all in step, with the other atoms held, as a root mean square over sites and directions: Ti 221 and O 430. That leaves out the forces between an atom and its own copies, the nearest 3.8 Å away, so an atom that moved alone could be far faster. The root mean square of all the frequencies at Γ, with the three acoustic ones as zero, is 374 cm⁻¹."]}, "run_times": {"this_calculation": ["Our DFT code, r²SCAN+rVV10 finite-difference Γ-point phonons with their ground state (6 atoms, 200 k-points): 8 s on 16 vCPUs (AMD EPYC)."]}}